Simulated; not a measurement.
{"material": "amorphous Ga₀.₇Ta₀.₃O₁.₅₄N₀.₁₇ on SiGe", "family": "amorphous insulators on silicon, germanium and other cubic channels", "design": {"channel": "SiGe", "host": "Ga", "guest": "Ta", "share": 0.3, "nitrogen": 0.1}, "what": "one periodic stack of amorphous Ga₀.₇Ta₀.₃O₁.₅₄N₀.₁₇ and SiGe(001), with two interfaces", "formula": "Ga35Ta15Ge44N10O91Si44", "method": "A stack is periodic, with two abrupt interfaces on SiGe(001), and has no native oxide, interlayer, hydrogen or fixed charge. The insulator has just enough extra anions to take the electrons of the faces' cut bonds. The channel is an unstrained, ordered cell of eight atoms, and not a random alloy. The insulator was melted and quenched between the faces by the learned potential PET-MAD, with every mass set to 25 u, under restraints that keep the channel whole, its back bonds free of anions, the anions apart and the film unpolarised. Then r²SCAN relaxed it for up to about eight steps at one k-point, with the channel's inner planes held, and lined up the two sides by the potentials at their atoms. The insulator's edges are medians over 6 cells of the glass alone, which PET-MAD quenched and r²SCAN relaxed. They are from PBE0 with 1/ε∞ of exact exchange, in one snapshot of PET-MAD's zero-point and 300 K vibrations. The channel's edges are HSE06's at r²SCAN's lattice, with the valence edge raised as spin–orbit coupling raises r²SCAN's. The code is our DFT code, but for the channel's lattice and spin–orbit shift and the glass's ε∞, which are VASP's.", "check_against_measurements": {"summary": "This method failed its check, against internal photoemission from one group on 12 channels and photoemission from seven groups on silicon. Between channels, a change in the insulator's conduction edge over the channel's valence edge was 0.68 eV off (root mean square), where 0.5 was allowed and predicting no change gives 0.70. A change of insulator was 0.69 eV off for electrons, against 0.64, and 0.87 for holes, against 0.92. Without silica, both were about twice as far off as predicting no change. Against internal photoemission, the conduction edges of insulators other than silica lay 0.5 eV too low on silicon, on average, and 0.5 eV too high on germanium. Barriers for holes were 0.7 eV too high on average, and Al₂O₃'s and HfO₂'s on silicon 0.9 to 2.3 eV too high. Nine of the alloy channels weren't compared, SiGe among them. The channel's gap, which the barrier for electrons subtracts, is unchecked, as are the density, the permittivity and the bonds.", "properties": {}}, "caveats": ["The potential feels no long-range field, and it sets where the ions near the interface end up, and so the interface's dipole. Melting eight pairs again in r²SCAN moved their mean barriers by up to 0.7 eV, and the standard errors leave that out.", "A stack has a gap if r²SCAN gives it over 0.3 eV at its one k-point. The others are averaged in, and the mean is unsound if they are the majority.", "By our own rule, a cell is partly crystallised if its cations' strongest Bragg peak is over half a perfect crystal's. Glassy ones have 0.15 to 0.4 of it, and some lie between.", "The hybrid's gaps of these glasses can miss those of real films by about 2 eV either way. Silica's is 9.9 eV against a measured 8.9 (Afanas'ev and Stesmans, 2000)."], "this_stack": {"electron_barrier_ev": 0.752, "hole_barrier_ev": 3.343, "r2scan_gap_at_one_k_point_ev": 0.798}, "mean_of_all_stacks": {"electron_barrier_ev": 0.481, "hole_barrier_ev": 3.615, "percent_with_a_gap": 60.0}, "partly_crystallised": false, "strongest_bragg_peak_of_the_cations": 0.187, "mean_atom_of_the_channel_faces": {"bonds_to_insulator_anions": 2.062, "bonds_to_insulator_cations": 0.062, "bonds_along_the_face": 0.0, "share_with_under_four_bonds": 0.0}, "largest_force_left_ev_angstrom": 0.07, "quench_ps": 14.7, "structure_from_learned_potential": {"lattice_angstrom": [[11.106, 0.0, 0.0], [0.0, 11.106, 0.0], [0.0, 0.0, 32.118]], "sites_fractional": [["Si", 0.0468, 0.0175, 0.4385], ["Ge", 0.2342, 0.2464, 0.4272], ["Si", 0.0291, 0.5283, 0.4227], ["Ge", 0.2492, 0.7286, 0.4324], ["Si", 0.513, 0.0758, 0.4501], ["Ge", 0.7473, 0.2231, 0.4328], ["Si", 0.5374, 0.5212, 0.4393], ["Ge", 0.7246, 0.7515, 0.4284], ["Si", 0.1213, 0.3787, 0.3832], ["Ge", 0.3871, 0.124, 0.3914], ["Si", 0.1343, 0.877, 0.3915], ["Ge", 0.3949, 0.6175, 0.3911], ["Si", 0.628, 0.3738, 0.3937], ["Ge", 0.8942, 0.1115, 0.392], ["Si", 0.601, 0.8896, 0.3891], ["Ge", 0.8791, 0.6385, 0.3879], ["Si", 0.9999, 0.2461, 0.3454], ["Ge", 0.2538, 0.0017, 0.3471], ["Si", 0.0082, 0.7589, 0.3461], ["Ge", 0.2558, 0.5043, 0.3456], ["Si", 0.5064, 0.2537, 0.3476], ["Ge", 0.7482, 0.9974, 0.3478], ["Si", 0.5054, 0.7498, 0.3458], ["Ge", 0.7485, 0.5017, 0.3478], ["Si", 0.1223, 0.125, 0.3026], ["Ge", 0.3778, 0.375, 0.3026], ["Si", 0.1223, 0.625, 0.3026], ["Ge", 0.3778, 0.875, 0.3026], ["Si", 0.6223, 0.125, 0.3026], ["Ge", 0.8778, 0.375, 0.3026], ["Si", 0.6223, 0.625, 0.3026], ["Ge", 0.8778, 0.875, 0.3026], ["Si", 0.0027, 0.0, 0.2593], ["Ge", 0.2472, 0.25, 0.2593], ["Si", 0.0027, 0.5, 0.2593], ["Ge", 0.2472, 0.75, 0.2593], ["Si", 0.5027, 0.0, 0.2593], ["Ge", 0.7472, 0.25, 0.2593], ["Si", 0.5027, 0.5, 0.2593], ["Ge", 0.7472, 0.75, 0.2593], ["Si", 0.1223, 0.375, 0.2161], ["Ge", 0.3778, 0.125, 0.2161], ["Si", 0.1223, 0.875, 0.2161], ["Ge", 0.3778, 0.625, 0.2161], ["Si", 0.6223, 0.375, 0.2161], ["Ge", 0.8778, 0.125, 0.2161], ["Si", 0.6223, 0.875, 0.2161], ["Ge", 0.8778, 0.625, 0.2161], ["Si", 0.0027, 0.25, 0.1729], ["Ge", 0.2472, 0.0, 0.1729], ["Si", 0.0027, 0.75, 0.1729], ["Ge", 0.2472, 0.5, 0.1729], ["Si", 0.5027, 0.25, 0.1729], ["Ge", 0.7472, 0.0, 0.1729], ["Si", 0.5027, 0.75, 0.1729], ["Ge", 0.7472, 0.5, 0.1729], ["Si", 0.1223, 0.125, 0.1297], ["Ge", 0.3778, 0.375, 0.1297], ["Si", 0.1223, 0.625, 0.1297], ["Ge", 0.3778, 0.875, 0.1297], ["Si", 0.6223, 0.125, 0.1297], ["Ge", 0.8778, 0.375, 0.1297], ["Si", 0.6223, 0.625, 0.1297], ["Ge", 0.8778, 0.875, 0.1297], ["Si", 0.0031, 0.0021, 0.0842], ["Ge", 0.2432, 0.2517, 0.085], ["Si", 0.003, 0.5022, 0.0876], ["Ge", 0.2537, 0.7449, 0.0846], ["Si", 0.5048, 0.996, 0.0848], ["Ge", 0.7536, 0.242, 0.0869], ["Si", 0.4991, 0.5017, 0.0874], ["Ge", 0.7483, 0.7525, 0.0863], ["Si", 0.1141, 0.3791, 0.0424], ["Ge", 0.3797, 0.1279, 0.0438], ["Si", 0.1231, 0.8691, 0.0432], ["Ge", 0.3874, 0.6203, 0.039], ["Si", 0.624, 0.3741, 0.0496], ["Ge", 0.8877, 0.1338, 0.0376], ["Si", 0.6232, 0.8647, 0.0397], ["Ge", 0.8895, 0.6363, 0.0454], ["Si", 0.9689, 0.3015, 0.995], ["Ge", 0.2356, 0.0127, 0.0025], ["Si", 0.0277, 0.7312, 0.9974], ["Ge", 0.231, 0.512, 0.9984], ["Si", 0.5295, 0.2346, 0.0066], ["Ge", 0.7423, 0.0048, 0.996], ["Si", 0.5411, 0.7098, 0.9951], ["Ge", 0.7494, 0.5072, 0.0115], ["O", 0.842, 0.2287, 0.768], ["Ga", 0.6996, 0.1954, 0.5302], ["O", 0.1364, 0.8175, 0.7113], ["O", 0.2817, 0.1661, 0.6511], ["O", 0.6651, 0.943, 0.8579], ["O", 0.525, 0.6954, 0.6304], ["N", 0.003, 0.2758, 0.9437], ["Ta", 0.9247, 0.2382, 0.8202], ["O", 0.7097, 0.0305, 0.7696], ["O", 0.2521, 0.4527, 0.9486], ["Ta", 0.664, 0.8741, 0.747], ["Ga", 0.6894, 0.5226, 0.8628], ["Ta", 0.3403, 0.0414, 0.8936], ["O", 0.1987, 0.1158, 0.5448], ["Ga", 0.4475, 0.576, 0.8348], ["O", 0.6163, 0.3293, 0.7256], ["Ga", 0.6227, 0.9, 0.5074], ["Ga", 0.2294, 0.7131, 0.5328], ["Ga", 0.8535, 0.3544, 0.9216], ["O", 0.6981, 0.4817, 0.8028], ["O", 0.9664, 0.4672, 0.4638], ["O", 0.6459, 0.6105, 0.9854], ["O", 0.0363, 0.6196, 0.6192], ["Ta", 0.8221, 0.5959, 0.7774], ["Ga", 0.909, 0.9447, 0.6734], ["O", 0.5132, 0.2722, 0.958], ["O", 0.7886, 0.2671, 0.5755], ["O", 0.237, 0.8994, 0.7921], ["O", 0.3187, 0.6681, 0.8077], ["O", 0.1935, 0.4587, 0.7621], ["O", 0.5167, 0.9241, 0.7811], ["O", 0.3007, 0.7501, 0.4836], ["O", 0.1335, 0.637, 0.9857], ["Ga", 0.6651, 0.7772, 0.6204], ["O", 0.5935, 0.7437, 0.5344], ["O", 0.8704, 0.1072, 0.8493], ["Ga", 0.2496, 0.7886, 0.8378], ["O", 0.9682, 0.6874, 0.7825], ["O", 0.354, 0.8614, 0.8767], ["O", 0.563, 0.28, 0.5485], ["Ta", 0.6591, 0.0768, 0.6564], ["Ta", 0.4248, 0.3283, 0.5095], ["O", 0.1239, 0.5824, 0.531], ["O", 0.6087, 0.2057, 0.6258], ["O", 0.4747, 0.0271, 0.9274], ["N", 0.4875, 0.481, 0.4888], ["Ta", 0.9903, 0.4918, 0.5208], ["O", 0.1556, 0.8411, 0.5571], ["O", 0.0034, 0.937, 0.7828], ["O", 0.2796, 0.6514, 0.6354], ["Ga", 0.4579, 0.7345, 0.8996], ["O", 0.7539, 0.2285, 0.9342], ["O", 0.3383, 0.2884, 0.8068], ["Ga", 0.1906, 0.3519, 0.8065], ["Ta", 0.4237, 0.7531, 0.6732], ["N", 0.0409, 0.3034, 0.7085], ["Ga", 0.2426, 0.1922, 0.5951], ["Ta", 0.0817, 0.1193, 0.9332], ["O", 0.4905, 0.2017, 0.4771], ["Ga", 0.2059, 0.5251, 0.9006], ["O", 0.4946, 0.9643, 0.4821], ["N", 0.0233, 0.332, 0.5391], ["N", 0.58, 0.6697, 0.8617], ["O", 0.9585, 0.0176, 0.9234], ["Ga", 0.6764, 0.1947, 0.7491], ["Ga", 0.5135, 0.5948, 0.534], ["O", 0.4768, 0.4256, 0.6215], ["O", 0.2832, 0.0473, 0.7351], ["O", 0.8592, 0.4053, 0.9852], ["O", 0.528, 0.0704, 0.6953], ["O", 0.346, 0.8988, 0.6628], ["O", 0.1286, 0.1366, 0.4482], ["O", 0.3367, 0.6619, 0.7124], ["O", 0.8307, 0.0327, 0.6311], ["O", 0.7338, 0.4305, 0.6439], ["Ga", 0.7039, 0.782, 0.8443], ["O", 0.0103, 0.0406, 0.7069], ["Ga", 0.8231, 0.9821, 0.8881], ["O", 0.9978, 0.8248, 0.6493], ["O", 0.0412, 0.5832, 0.8985], ["O", 0.6994, 0.025, 0.539], ["O", 0.4519, 0.5115, 0.7791], ["O", 0.4802, 0.7638, 0.954], ["Ga", 0.909, 0.7192, 0.6146], ["O", 0.24, 0.0011, 0.9457], ["O", 0.6561, 0.0875, 0.4399], ["O", 0.5436, 0.8049, 0.7091], ["Ga", 0.9231, 0.1923, 0.7166], ["N", 0.7332, 0.7603, 0.7842], ["O", 0.079, 0.215, 0.6154], ["O", 0.6203, 0.1182, 0.9974], ["O", 0.7572, 0.8141, 0.4824], ["O", 0.3833, 0.2152, 0.8912], ["O", 0.1763, 0.1104, 0.8838], ["O", 0.1013, 0.5746, 0.6998], ["O", 0.0969, 0.7929, 0.8573], ["Ga", 0.9878, 0.5011, 0.8486], ["O", 0.1146, 0.1193, 0.9934], ["N", 0.8018, 0.8033, 0.5791], ["Ta", 0.1298, 0.6893, 0.663], ["Ga", 0.9533, 0.2209, 0.5761], ["Ta", 0.3294, 0.4794, 0.6043], ["Ga", 0.5934, 0.4583, 0.7571], ["Ga", 0.982, 0.74, 0.9008], ["O", 0.0842, 0.2218, 0.806], ["O", 0.6157, 0.9352, 0.6268], ["Ga", 0.6033, 0.0422, 0.819], ["O", 0.5137, 0.4228, 0.8548], ["O", 0.8442, 0.5935, 0.8414], ["O", 0.957, 0.0569, 0.5587], ["N", 0.3081, 0.3359, 0.5635], ["O", 0.4067, 0.064, 0.8345], ["Ta", 0.6414, 0.3727, 0.6007], ["O", 0.7693, 0.9015, 0.7006], ["Ga", 0.7602, 0.5453, 0.6838], ["O", 0.1297, 0.62, 0.4403], ["O", 0.7178, 0.9989, 0.9387], ["O", 0.6712, 0.5853, 0.7296], ["O", 0.6388, 0.625, 0.4494], ["Ga", 0.7639, 0.7118, 0.5305], ["Ta", 0.6095, 0.1514, 0.9283], ["Ga", 0.0358, 0.4531, 0.7364], ["O", 0.5666, 0.1945, 0.7956], ["O", 0.749, 0.4763, 0.9118], ["O", 0.3583, 0.6044, 0.5584], ["O", 0.1548, 0.445, 0.8521], ["O", 0.6265, 0.5115, 0.5669], ["O", 0.9684, 0.7825, 0.9557], ["O", 0.7784, 0.6787, 0.6492], ["Ga", 0.1725, 0.275, 0.5215], ["O", 0.2232, 0.4122, 0.6417], ["O", 0.7743, 0.2585, 0.4855], ["Ga", 0.3089, 0.5765, 0.7592], ["O", 0.343, 0.6136, 0.8846], ["Ga", 0.3659, 0.0541, 0.683], ["O", 0.6093, 0.1738, 0.8704], ["Ga", 0.097, 0.979, 0.5347], ["Ga", 0.9653, 0.8145, 0.8193], ["Ta", 0.4658, 0.2636, 0.8424], ["O", 0.9606, 0.4416, 0.7921], ["Ga", 0.8224, 0.9729, 0.5762], ["O", 0.7698, 0.1523, 0.697], ["Ga", 0.3703, 0.9952, 0.7834], ["Ta", 0.1257, 0.9477, 0.7446], ["N", 0.8626, 0.8226, 0.8681], ["O", 0.8536, 0.5773, 0.5377], ["Ga", 0.1387, 0.2842, 0.6643], ["N", 0.2733, 0.3138, 0.4777], ["O", 0.0285, 0.9536, 0.4829], ["O", 0.9127, 0.3513, 0.8646], ["O", 0.8828, 0.526, 0.7235]]}, "structure_after_r2scan": {"lattice_angstrom": [[11.106, 0.0, 0.0], [0.0, 11.106, 0.0], [0.0, 0.0, 32.118]], "sites_fractional": [["Si", 0.0388, 0.0208, 0.4367], ["Ge", 0.2243, 0.2518, 0.4261], ["Si", 0.0225, 0.5309, 0.4219], ["Ge", 0.2424, 0.7302, 0.4318], ["Si", 0.503, 0.0827, 0.4486], ["Ge", 0.7397, 0.2281, 0.433], ["Si", 0.5292, 0.5238, 0.438], ["Ge", 0.7141, 0.7526, 0.4272], ["Si", 0.1135, 0.3811, 0.3823], ["Ge", 0.3784, 0.1324, 0.3912], ["Si", 0.1299, 0.8785, 0.3916], ["Ge", 0.3888, 0.6213, 0.3907], ["Si", 0.6229, 0.3756, 0.3938], ["Ge", 0.8856, 0.1149, 0.3924], ["Si", 0.592, 0.8911, 0.3887], ["Ge", 0.873, 0.6424, 0.3884], ["Si", 0.9964, 0.2443, 0.3449], ["Ge", 0.2522, 0.0015, 0.3471], ["Si", 0.0061, 0.7582, 0.3459], ["Ge", 0.2532, 0.5031, 0.3452], ["Si", 0.5044, 0.2542, 0.3471], ["Ge", 0.7444, 0.9953, 0.3476], ["Si", 0.5043, 0.7488, 0.3449], ["Ge", 0.7467, 0.5015, 0.3476], ["Si", 0.1223, 0.125, 0.3026], ["Ge", 0.3778, 0.375, 0.3026], ["Si", 0.1223, 0.625, 0.3026], ["Ge", 0.3778, 0.875, 0.3026], ["Si", 0.6223, 0.125, 0.3026], ["Ge", 0.8778, 0.375, 0.3026], ["Si", 0.6223, 0.625, 0.3026], ["Ge", 0.8778, 0.875, 0.3026], ["Si", 0.0027, 0.0, 0.2593], ["Ge", 0.2472, 0.25, 0.2593], ["Si", 0.0027, 0.5, 0.2593], ["Ge", 0.2472, 0.75, 0.2593], ["Si", 0.5027, 0.0, 0.2593], ["Ge", 0.7472, 0.25, 0.2593], ["Si", 0.5027, 0.5, 0.2593], ["Ge", 0.7472, 0.75, 0.2593], ["Si", 0.1223, 0.375, 0.2161], ["Ge", 0.3778, 0.125, 0.2161], ["Si", 0.1223, 0.875, 0.2161], ["Ge", 0.3778, 0.625, 0.2161], ["Si", 0.6223, 0.375, 0.2161], ["Ge", 0.8778, 0.125, 0.2161], ["Si", 0.6223, 0.875, 0.2161], ["Ge", 0.8778, 0.625, 0.2161], ["Si", 0.0027, 0.25, 0.1729], ["Ge", 0.2472, 0.0, 0.1729], ["Si", 0.0027, 0.75, 0.1729], ["Ge", 0.2472, 0.5, 0.1729], ["Si", 0.5027, 0.25, 0.1729], ["Ge", 0.7472, 0.0, 0.1729], ["Si", 0.5027, 0.75, 0.1729], ["Ge", 0.7472, 0.5, 0.1729], ["Si", 0.1223, 0.125, 0.1297], ["Ge", 0.3778, 0.375, 0.1297], ["Si", 0.1223, 0.625, 0.1297], ["Ge", 0.3778, 0.875, 0.1297], ["Si", 0.6223, 0.125, 0.1297], ["Ge", 0.8778, 0.375, 0.1297], ["Si", 0.6223, 0.625, 0.1297], ["Ge", 0.8778, 0.875, 0.1297], ["Si", 0.0006, 0.0046, 0.084], ["Ge", 0.2397, 0.2538, 0.0852], ["Si", 0.0006, 0.5037, 0.0875], ["Ge", 0.2515, 0.7458, 0.0847], ["Si", 0.502, 0.9975, 0.0846], ["Ge", 0.7512, 0.2431, 0.0868], ["Si", 0.4964, 0.503, 0.0875], ["Ge", 0.7465, 0.7532, 0.0866], ["Si", 0.1088, 0.3797, 0.0416], ["Ge", 0.3743, 0.1289, 0.0433], ["Si", 0.1199, 0.8699, 0.0432], ["Ge", 0.3814, 0.6192, 0.0385], ["Si", 0.6201, 0.3748, 0.0495], ["Ge", 0.8835, 0.1352, 0.0365], ["Si", 0.6185, 0.8632, 0.0399], ["Ge", 0.8852, 0.6363, 0.0449], ["Si", 0.9618, 0.3038, 0.9944], ["Ge", 0.2282, 0.0149, 0.003], ["Si", 0.023, 0.7333, 0.9978], ["Ge", 0.2229, 0.5131, 0.9977], ["Si", 0.5255, 0.2347, 0.0071], ["Ge", 0.7364, 0.0034, 0.9977], ["Si", 0.5344, 0.7103, 0.9956], ["Ge", 0.7427, 0.5087, 0.0113], ["O", 0.8239, 0.2327, 0.7678], ["Ga", 0.6843, 0.1991, 0.5293], ["O", 0.1175, 0.8273, 0.712], ["O", 0.2618, 0.1721, 0.6509], ["O", 0.652, 0.9501, 0.8575], ["O", 0.5045, 0.702, 0.6293], ["N", 0.9954, 0.2767, 0.9431], ["Ta", 0.9115, 0.242, 0.8193], ["O", 0.6859, 0.0336, 0.7686], ["O", 0.2408, 0.4555, 0.9471], ["Ta", 0.6409, 0.8769, 0.7466], ["Ga", 0.6688, 0.5243, 0.8634], ["Ta", 0.3269, 0.0444, 0.8939], ["O", 0.1819, 0.1191, 0.5448], ["Ga", 0.4283, 0.5837, 0.8342], ["O", 0.5967, 0.3327, 0.7255], ["Ga", 0.6078, 0.9044, 0.5053], ["Ga", 0.2115, 0.7149, 0.5316], ["Ga", 0.8423, 0.3539, 0.9213], ["O", 0.6766, 0.4853, 0.8023], ["O", 0.9594, 0.469, 0.4631], ["O", 0.6402, 0.6123, 0.9849], ["O", 0.0175, 0.6267, 0.6206], ["Ta", 0.7986, 0.6003, 0.7776], ["Ga", 0.8883, 0.9521, 0.6744], ["O", 0.5097, 0.2696, 0.9581], ["O", 0.7715, 0.272, 0.5753], ["O", 0.2158, 0.91, 0.7938], ["O", 0.2985, 0.6758, 0.8068], ["O", 0.1761, 0.4621, 0.7618], ["O", 0.4955, 0.9254, 0.7809], ["O", 0.2919, 0.7483, 0.4839], ["O", 0.1289, 0.6407, 0.9845], ["Ga", 0.6457, 0.7819, 0.6198], ["O", 0.5768, 0.7478, 0.5328], ["O", 0.8587, 0.1098, 0.8484], ["Ga", 0.2327, 0.7949, 0.8383], ["O", 0.9475, 0.6878, 0.7837], ["O", 0.3403, 0.865, 0.8765], ["O", 0.5473, 0.2815, 0.5485], ["Ta", 0.6399, 0.0806, 0.6567], ["Ta", 0.4124, 0.3325, 0.5087], ["O", 0.1046, 0.5851, 0.5305], ["O", 0.5898, 0.2084, 0.6258], ["O", 0.463, 0.0311, 0.9267], ["N", 0.4748, 0.4842, 0.4873], ["Ta", 0.972, 0.4937, 0.5201], ["O", 0.1367, 0.8434, 0.5553], ["O", 0.9823, 0.9367, 0.7829], ["O", 0.2603, 0.6604, 0.6355], ["Ga", 0.4409, 0.7362, 0.9004], ["O", 0.7516, 0.2202, 0.9312], ["O", 0.3243, 0.2899, 0.8058], ["Ga", 0.1766, 0.3533, 0.8059], ["Ta", 0.4013, 0.7592, 0.6716], ["N", 0.0191, 0.313, 0.7069], ["Ga", 0.2234, 0.198, 0.5947], ["Ta", 0.0693, 0.1184, 0.9336], ["O", 0.4798, 0.2114, 0.4753], ["Ga", 0.1887, 0.5274, 0.9], ["O", 0.4801, 0.9727, 0.4812], ["N", 0.0077, 0.3336, 0.5383], ["N", 0.5623, 0.6734, 0.8617], ["O", 0.9451, 0.0181, 0.9233], ["Ga", 0.6584, 0.1994, 0.7496], ["Ga", 0.4961, 0.5996, 0.5323], ["O", 0.459, 0.4252, 0.6221], ["O", 0.2649, 0.0529, 0.7353], ["O", 0.8507, 0.4057, 0.9836], ["O", 0.5077, 0.0748, 0.6951], ["O", 0.3262, 0.9065, 0.6617], ["O", 0.1226, 0.1382, 0.4469], ["O", 0.3165, 0.6696, 0.7121], ["O", 0.8127, 0.0384, 0.631], ["O", 0.7155, 0.4345, 0.6436], ["Ga", 0.6861, 0.787, 0.845], ["O", 0.9899, 0.0486, 0.7078], ["Ga", 0.8117, 0.9852, 0.8879], ["O", 0.9771, 0.8315, 0.6506], ["O", 0.024, 0.5854, 0.8975], ["O", 0.6828, 0.0288, 0.5385], ["O", 0.4317, 0.5181, 0.7787], ["O", 0.4712, 0.7626, 0.9543], ["Ga", 0.8898, 0.7256, 0.6156], ["O", 0.2317, 0.0035, 0.9459], ["O", 0.6478, 0.0935, 0.4412], ["O", 0.5223, 0.8104, 0.7078], ["Ga", 0.9033, 0.201, 0.7161], ["N", 0.7108, 0.7635, 0.7846], ["O", 0.0612, 0.2218, 0.615], ["O", 0.6161, 0.1187, 0.9978], ["O", 0.7426, 0.8182, 0.4818], ["O", 0.3599, 0.2198, 0.8906], ["O", 0.1602, 0.1058, 0.8836], ["O", 0.0824, 0.5829, 0.701], ["O", 0.0802, 0.7965, 0.8581], ["Ga", 0.9709, 0.5038, 0.8478], ["O", 0.1049, 0.1175, 0.9935], ["N", 0.784, 0.8073, 0.579], ["Ta", 0.1116, 0.6975, 0.664], ["Ga", 0.9363, 0.2242, 0.5753], ["Ta", 0.3136, 0.4802, 0.6033], ["Ga", 0.5717, 0.4619, 0.7566], ["Ga", 0.9674, 0.7433, 0.9015], ["O", 0.0698, 0.2222, 0.8034], ["O", 0.5982, 0.9404, 0.6261], ["Ga", 0.5822, 0.0466, 0.8192], ["O", 0.4931, 0.4307, 0.8552], ["O", 0.8236, 0.5925, 0.841], ["O", 0.9403, 0.0593, 0.5586], ["N", 0.2929, 0.3383, 0.5631], ["O", 0.3967, 0.067, 0.8346], ["Ta", 0.6241, 0.3753, 0.6002], ["O", 0.747, 0.9074, 0.7003], ["Ga", 0.7413, 0.5493, 0.6836], ["O", 0.1259, 0.6183, 0.4399], ["O", 0.7077, 0.9942, 0.9403], ["O", 0.6501, 0.5891, 0.7292], ["O", 0.632, 0.6252, 0.4492], ["Ga", 0.7474, 0.7169, 0.5298], ["Ta", 0.6039, 0.1469, 0.9294], ["Ga", 0.017, 0.4598, 0.7367], ["O", 0.5541, 0.2017, 0.7972], ["O", 0.729, 0.4689, 0.9111], ["O", 0.3408, 0.6049, 0.5581], ["O", 0.1399, 0.4478, 0.8511], ["O", 0.6049, 0.5135, 0.5666], ["O", 0.9595, 0.7839, 0.9563], ["O", 0.7579, 0.6832, 0.6492], ["Ga", 0.1567, 0.2775, 0.5199], ["O", 0.204, 0.4194, 0.6407], ["O", 0.7634, 0.2651, 0.4862], ["Ga", 0.2885, 0.583, 0.7587], ["O", 0.3232, 0.6209, 0.8838], ["Ga", 0.3456, 0.0605, 0.683], ["O", 0.5884, 0.1812, 0.8722], ["Ga", 0.0797, 0.9834, 0.5337], ["Ga", 0.949, 0.8154, 0.8201], ["Ta", 0.4489, 0.2699, 0.8438], ["O", 0.9442, 0.4401, 0.792], ["Ga", 0.8041, 0.9773, 0.5762], ["O", 0.7509, 0.1576, 0.6968], ["Ga", 0.351, 0.0011, 0.7837], ["Ta", 0.105, 0.9567, 0.7455], ["N", 0.8461, 0.8238, 0.8685], ["O", 0.8342, 0.5801, 0.5352], ["Ga", 0.1207, 0.2911, 0.6638], ["N", 0.2606, 0.3168, 0.4775], ["O", 0.0157, 0.9594, 0.4816], ["O", 0.9003, 0.3531, 0.8643], ["O", 0.8622, 0.5315, 0.7243]]}, "definitions": "The barrier for holes is the channel's valence edge less the insulator's, and that for electrons is the insulator's conduction edge less the channel's. By our own rule, the glass's valence edge passes over one filled level for every 20 anions, which in oxides usually puts it 0.2 to 0.7 eV under the highest, and with nitrogen can put it further. Its conduction edge passes over up to as many empty levels that are spread over fewer than ten atoms.", "run_times": ["r²SCAN and HSE06 on the channel's crystal in our DFT code (8 atoms): 40 s on 16 vCPUs (AMD EPYC).", "melt, quench and vibrations of the glass with PET-MAD, 6 runs (117 atoms): 1,691 to 1,988 s each on 4 vCPUs (AMD EPYC, Intel Xeon).", "r²SCAN relaxation of the glass in our DFT code, 6 runs (117 atoms): 135 to 713 s each on 16 vCPUs (AMD EPYC, Intel Xeon).", "levels of the glass in our DFT code, once with HSE06 and twice with dielectric-dependent PBE0, 6 runs (117 atoms): 462 to 620 s each on 16 vCPUs (AMD EPYC, Intel Xeon).", "melt and quench of the insulator on the channel with PET-MAD, 10 runs (239 atoms): 465 to 1,227 s each on 16 vCPUs (AMD EPYC, Intel Xeon).", "r²SCAN relaxation of the stack in our DFT code, 10 runs (239 atoms): 281 to 598 s each on 16 vCPUs (AMD EPYC, Intel Xeon)."]}